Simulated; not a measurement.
{"formula": "BaPtO3", "space_group": "P6_3mc", "property": "lattice thermal conductivity", "of": {"temperature_K": 300}, "method": {"name": "the phonons' Boltzmann equation with three-phonon, four-phonon and isotope scattering, and wave-like tunnelling between branches, on forces from r²SCAN", "program": "The DFT code, phono3py 4.13 and FourPhonon 1.3, with our own scripts for the force constants", "known_error": "In our test of r²SCAN near 300 K on 44 crystals that are bonded in three dimensions, it lay typically 13% above single crystals' measured values and 50% above polycrystals', and one in ten was off by a factor of 2."}, "notes": ["The conductivity is a mean over directions, for the perfect lattice as it is at 0 K, whether or not that survives to this temperature.", "The force constants were fitted to the forces in 96 randomly displaced supercells, with Born charges found by perturbation theory with r²SCAN.", "The strongest bonds set the cubic forces' share, which says little of a loosely held atom.", "The carriers' medians are weighted by the heat that each mode carries, and that of the free path needn't be the product of the other two. These medians follow whichever modes still carry the heat, so more scattering can raise them.", "The carriers' speed along a direction is only its part that way, and the figures that name no direction are of the mean.", "Branches are counted from the lowest at each wavevector.", "The phonons' mesh has 891 wavevectors, and a listed mode's share of the heat is that of all its equivalent wavevectors together. The modes nearest Γ also stand for the longer waves that the mesh misses, so their shares, and those of the lowest frequencies, depend on the mesh.", "Tunnelling between branches is in the conductivity, and is left out of the shares of the heat and of the medians.", "The grains' walls are taken to scatter every phonon. The values by axis within one grain include tunnelling.", "The crystal is taken as perfectly ordered, and any mixing of its elements on one kind of site, as in a solid solution, would usually lower the conductivity, and greatly if their masses differ widely.", "Wavevectors q are in the reciprocal axes of the conventional cell.", "The values leave out spin–orbit coupling.", "The remaining notes are on the crystal's structure and ground state.", "In our tests on compounds of Rh, Ir, Pd, Pt or Au with oxygen or a halogen, the gap in r²SCAN was typically 30 to 50% narrower than HSE06's, which may itself be too wide.", "With spin–orbit coupling a gap in r²SCAN is usually too narrow, so it needn't be nearer the real one than the gap without."], "caution": "The crystal's structure or ground state is in some doubt; see the notes after the results.", "structure": {"cell": {"a": 5.703, "c": 5.557}, "sites": [["Ba", "2b", "1/3", "2/3", 0], ["Pt", "2a", 0, 0, 0.1271], ["O", "6c", 0.1502, 0.8498, 0.3757]], "relaxed_in": "r²SCAN", "starting_structure": "a calculated one from the Alexandria database"}, "values": {"conductivity_W_per_m_K": 10, "conductivity_by_axis_W_per_m_K": {"a": 2.1, "b": 2.1, "c": 26}, "isotopically_pure_conductivity_W_per_m_K": 10, "conductivity_in_100_nm_grains_W_per_m_K": 8.0, "conductivity_by_axis_within_one_100_nm_grain_W_per_m_K": {"a": 1.7, "b": 1.7, "c": 21}, "frequency_below_which_heat_is_carried_in_100_nm_grains_cm-1": {"50%": 158, "90%": 307}, "percent_of_heat_by_the_lowest_three_branches_in_100_nm_grains": 25, "lattice_thermal_diffusivity_mm2_per_s": 4.8, "isochoric_heat_capacity_MJ_per_m3_K": 2.1, "heat_carriers": {"median_free_path_nm": 22, "median_speed_km_per_s": 4.4, "median_lifetime_ps": 5.3, "percent_of_heat_capacity_that_carries_half_the_heat": 4.2}, "heat_carriers_along_the_best_direction": {"median_speed_km_per_s": 4.8, "median_lifetime_ps": 5.0, "percent_of_heat_capacity_that_carries_half_the_heat": 3.1}, "heat_carriers_along_the_worst_direction": {"median_speed_km_per_s": 1.5, "median_lifetime_ps": 8.5, "percent_of_heat_capacity_that_carries_half_the_heat": 0.85}, "frequency_below_which_heat_is_carried_cm-1": {"50%": 158, "90%": 305}, "percent_of_heat_by_frequency_cm-1": {"0 to 50": 19, "50 to 100": 14, "100 to 150": 10, "150 to 200": 16, "200 to 250": 10, "250 to 300": 20, "300 to 350": 6, "over 350": 4}, "percent_of_heat_by_branch": {"1": 10, "2": 8, "3": 10, "4": 2, "5": 1, "6": 1, "7 to 30": 67}, "modes_that_carry_the_most_heat": [{"branch": 3, "at": "q = (0, 0, 1/11)", "equivalent_wavevectors": 2, "frequency_cm-1": 29, "speed_km_per_s": 5.1, "lifetime_ps": 100, "percent_of_heat": 2.3}, {"branch": 14, "at": "q = (1/3, 1/9, 3/11)", "equivalent_wavevectors": 24, "frequency_cm-1": 282, "speed_km_per_s": 4.8, "lifetime_ps": 14, "percent_of_heat": 2.2}, {"branch": 14, "at": "q = (1/3, 2/9, 3/11)", "equivalent_wavevectors": 24, "frequency_cm-1": 282, "speed_km_per_s": 4.9, "lifetime_ps": 11, "percent_of_heat": 1.7}, {"branch": 14, "at": "q = (2/9, 1/9, 3/11)", "equivalent_wavevectors": 24, "frequency_cm-1": 282, "speed_km_per_s": 4.8, "lifetime_ps": 11, "percent_of_heat": 1.7}, {"branch": 13, "at": "q = (2/9, 1/9, 5/11)", "equivalent_wavevectors": 24, "frequency_cm-1": 223, "speed_km_per_s": 5.9, "lifetime_ps": 5.7, "percent_of_heat": 1.6}, {"branch": 1, "at": "q = (2/9, 1/9, 1/11)", "equivalent_wavevectors": 24, "frequency_cm-1": 38, "speed_km_per_s": 4.4, "lifetime_ps": 7.8, "percent_of_heat": 1.3}, {"branch": 13, "at": "q = (1/3, 1/9, 5/11)", "equivalent_wavevectors": 24, "frequency_cm-1": 222, "speed_km_per_s": 6.0, "lifetime_ps": 4.9, "percent_of_heat": 1.3}, {"branch": 3, "at": "q = (1/9, 0, 1/11)", "equivalent_wavevectors": 12, "frequency_cm-1": 34, "speed_km_per_s": 4.0, "lifetime_ps": 13, "percent_of_heat": 1.2}], "heat_capacity_weighted_anharmonic_linewidth_percent_of_frequency": 1.5, "cubic_forces_at_classical_thermal_displacements_percent_of_harmonic": 15, "four_phonon_percent_of_heat_carrying_phonons_scattering": 11, "tunnelling_percent_of_conductivity": 2}, "ground_state": {"method": "r²SCAN", "program": "dft", "energy_above_hull_meV_per_atom": 23, "magnetic_order": "none"}, "notes_on_the_results": {"notes": ["The conductivity would be 14% higher without four-phonon scattering, and 3% lower in the relaxation-time approximation.", "Our own correction for the longest sound waves, which phono3py's mesh samples poorly, gives 3% of the conductivity.", "By the fitted force constants, the lowest optical mode at Γ is 74 cm⁻¹, moving the atoms mostly along c, with 64% of its kinetic energy on Ba and 30% on Pt; and the lowest mode of the waves that double the cell, at M, is 25 cm⁻¹, moving the atoms mostly along c, with 78% of its kinetic energy on Pt and 19% on O. Under 40 cm⁻¹ the fit can be off by tens of cm⁻¹, and can hide a weak instability. A mode can be low because its atoms are heavy, so these shares needn't show which atom is held most loosely.", "A separate calculation of its harmonic spectrum, by frozen waves, found no imaginary mode at its own wavevectors.", "The remaining notes are on the crystal's structure and ground state.", "The crystal lies 23 meV per atom above another structure of this formula, one built by analogy with a form of BaMnO₃, in space group P6_3cm."]}, "run_times": {"this_property": ["Drawing of randomly displaced supercells: 1 s on 4 vCPUs (Intel Xeon).", "r²SCAN single point, 68 runs: from 15 s (30 atoms, 9 k-points) to 37 s (30 atoms, 18 k-points) on 4 vCPUs, summing to 28 min.", "r²SCAN single point, 32 runs: from 11 s (50 atoms, 2×2×2 k-mesh) to 18 s (50 atoms, 9 k-points) on 16 vCPUs (AMD EPYC), summing to 6.9 min.", "r²SCAN DFPT permittivity and Born charges with their ground state (10 atoms, 5×5×5 k-mesh, further k-points of its own for the field's response): 10 s on 16 vCPUs (AMD EPYC).", "phono3py and FourPhonon, phonon Boltzmann transport with three-phonon scattering and randomly sampled four-phonon processes, after a fit of force constants to given forces (10 atoms, 891 three-phonon q-points): 2.0 min on 16 vCPUs (Intel Xeon).", "Together these used 4.3 vCPU-hours."]}}